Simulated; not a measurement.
{"formula": "CaZnSbF", "space_group": "P4/nmm", "property": "refractive index and optical absorption", "method": {"name": "r²SCAN by independent particles, moved to HSE06's gap, without excitons, local fields, phonons or spin–orbit coupling", "program": "dft", "known_error": "In our tests on 54 crystals with direct gaps over 1.2 eV, it missed the refractive index measured below the gap by 3% on average, while Abbe numbers were about a quarter too high, and absorption near the edge was often only half the measured."}, "notes": ["If p, d or f levels of Sb form a band edge, spin–orbit coupling mixes them, which can brighten a weak or forbidden transition, though not one that parity forbids.", "The remaining notes are on the crystal's structure and ground state.", "With spin–orbit coupling a gap in r²SCAN is usually too narrow, so it needn't be nearer the real one than the gap without."], "caution": "Some of these results are doubtful; see the notes after them.", "structure": {"origin_choice": 2, "cell": {"a": 4.162, "c": 9.204}, "sites": [["Ca", "2c", 0.25, 0.25, 0.3717], ["Zn", "2a", 0.75, 0.25, 0], ["Sb", "2c", 0.25, 0.25, 0.812], ["F", "2b", 0.75, 0.25, 0.5]], "relaxed_in": "r²SCAN", "starting_structure": "a calculated one from the Alexandria database"}, "values": {"refractive_index_at_long_wavelengths": 3.01, "electronic_permittivity": 9.04, "refractive_index_at_589_nm": 3.46, "refractive_index_at_589_nm_by_polarisation": {"across c": 3.59, "along c": 3.17}, "birefringence_at_long_wavelengths": 0.221, "birefringence_at_589_nm": 0.423, "abbe_number": null, "onset_of_direct_absorption_at_1_per_μm_eV": 2.69, "onset_above_band_gap_eV": 1.77, "onset_of_direct_absorption_at_10_per_μm_eV": 2.83, "direct_absorption_at_589_nm_per_μm": 0.097, "efficiency_of_an_ideal_solar_cell_0.5_μm_thick_by_direct_absorption_percent": 3.6}, "ground_state": {"method": "r²SCAN", "program": "dft", "energy_above_hull_meV_per_atom": 44, "magnetic_order": "none"}, "notes_on_the_results": {"notes": ["Every transition is moved up by 0.39 eV, which makes the least direct gap 0.96 eV, as in HSE06. The band gap in HSE06 is 0.91 eV, and without phonons nothing is absorbed between the two.", "The transition across r²SCAN's least direct gap, at Γ, is forbidden or nearly so: its Kane energy 2|p|²/m is under 0.01 eV. The first transition at that point whose mean Kane energy is 1 eV or more lies 1.81 eV higher.", "Direct absorption that is under 1 per μm, but can still matter in a thick piece, begins at the least direct gap of 0.96 eV.", "The polarisations' onsets lie close together: their spread, from where one reaches 1 per μm to where all do, is 0.02 eV.", "Up to 8 eV, the mean ε₂, smoothed, has a peak of 26 at 4.4 eV.", "Light of 589 nm lies above the direct gap, so the index there is the real part of a complex one, which we haven't tested and which can change fast with the wavelength. The mean index rises by 0.5260 from 656 to 486 nm, for an Abbe number of 4.7, which doesn't count, since the crystal absorbs at or near those wavelengths.", "Sunlight (AM1.5G) offers 52.1 mA/cm² above the band gap of 0.91 eV, of which a film 500 nm thick on a mirror, with no reflection at its front, absorbs 6.9. With only the radiative loss of a perfect absorber with that gap, a film's efficiency would be 3.6%.", "Spin–orbit coupling, which is left out, narrows the least direct gap by 0.23 eV, and may move the onsets by as much. The absorption at 589 nm could then be much stronger.", "The onsets share the error of HSE06's gap. In our tests on 27 semiconductors to which it gave under 1 eV, HSE06 missed the measured gap by 0.2 eV on average.", "The remaining notes are on the crystal's structure and ground state.", "Without spin–orbit coupling, a narrow gap in r²SCAN of a compound of Sb, Te, Hg or Tl can be too wide as well as too narrow."]}, "run_times": {"this_property": ["HSE06 single point with band energies (8 atoms, 147 k-points, bands at 4 k-points): 31 s on 16 vCPUs (AMD EPYC).", "r²SCAN single point with independent-particle optics, 2 runs (8 atoms, 196 k-points): 14 s (1 k-point for the optics, 22 empty bands) and 3.4 min (42 empty bands) on 4 vCPUs (AMD EPYC).", "Together these used 23 vCPU-minutes."]}}